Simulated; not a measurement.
{"formula": "NaAcNbN3", "space_group": "C2/c", "property": "effective masses", "method": {"name": "r²SCAN without spin–orbit coupling or phonons, as the bare bands' conductivity masses, averaged over each edge's carriers at 300 K", "program": "The DFT code and BoltzTraP2 26.3.1", "known_error": "In our tests against HSE06 with spin–orbit coupling, r²SCAN's mean masses were 8% off for the electrons of 12 semiconductors and 13% off for the holes of nine, which were mostly too light."}, "notes": ["A carrier's mass is the harmonic mean over directions.", "The distance to the next band is the least at one k-point, among the states within 0.1 eV of the edge.", "Coordinates of k are in the reciprocal axes of the conventional cell.", "The remaining notes are on the crystal's structure and ground state.", "The gap in r²SCAN is typically 20 to 30% too narrow, by our tests."], "values": {"electron_mass_mₑ": 0.55, "electron_masses_by_direction_mₑ": {"at 13° from [101]": 0.33, "at 12° from [10−1]": 0.68, "along b": 1.0}, "electron_density_of_states_mass_mₑ": 0.61, "effective_density_of_conduction_states_at_300_K_per_cm3": 1.2e+19, "conduction_bottom_at": "zone-boundary point k = (0, 1, 0)", "distance_to_the_next_conduction_band_eV": 0.97, "hole_mass_mₑ": 1.1, "hole_masses_by_direction_mₑ": {"at 10° from [10−1]": 0.54, "at 9° from [101]": 1.4, "along b": 4.7}, "hole_density_of_states_mass_mₑ": 1.4, "effective_density_of_valence_states_at_300_K_per_cm3": 4.3e+19, "valence_top_at": "Γ", "distance_to_the_next_valence_band_eV": 0.23}, "structure": {"cell": {"a": 5.778, "b": 11.418, "c": 5.626, "beta": 102.73}, "sites": [["Na", "4e", 0, 0.0663, 0.25], ["Ac", "4e", 0, 0.7556, 0.25], ["Nb", "4e", 0, 0.4511, 0.25], ["N", "4e", 0, 0.2763, 0.25], ["N", "8f", 0.209, 0.4435, 0.9819]], "relaxed_in": "r²SCAN", "starting_structure": "a calculated one from the Alexandria database"}, "ground_state": {"method": "r²SCAN", "program": "dft", "energy_above_hull_meV_per_atom": 7, "magnetic_order": "none"}, "run_times": {"this_property": ["r²SCAN single point with band energies, 5 runs (12 atoms, 60 k-points): from 8 s (bands at 258 k-points) to 17 s (bands at 299 k-points) on 16 vCPUs, summing to 64 s.", "BoltzTraP2, band interpolation and Boltzmann transport (12 atoms, 4 bands, 611 irreducible k-points): 6 s on 4 vCPUs (Intel Xeon).", "Together these used 17 vCPU-minutes."]}}